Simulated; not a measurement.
{"material": "TaC on c-BN(001)", "family": "contacts to nitride semiconductors", "design": {"semiconductor": "c-BN", "face": "(001)", "contact": "TaC"}, "name": "TaC on c-BN(001)", "semiconductor": "c-BN", "semiconductor_face": "(001)", "contact": "TaC", "contact_structure": "rock salt", "contact_space_group": "Fm-3m", "spin": "none, so any magnetic order is left out", "terminating_element": null, "segregated_element": null, "method": "Periodic cells of alternating semiconductor and contact, each with two interfaces and its own orientation of the contact, which takes the strain. The learned potential PET-MAD chose each cell's endings and arrangement. Our DFT code then relaxed all but the semiconductor's middle in r²SCAN (PAW, 480 eV). A barrier joins r²SCAN's Fermi level to the bulk's HSE06 band edges through the electrostatic potential in that middle, with spin–orbit coupling in the valence edge. It and the interface energy are means of the cell's two interfaces. The interface energy is against the bulk semiconductor and the strained contact, whose strain energy is the learned potential's, at the chemical potentials given, which are in the middle of any range that is left free, and against the pure element for any added atoms. That with no reservoir has each cell at the potentials that favour it least, of those that the two crystals allow. A relaxation has settled once its forces are under 0.12 eV/Å and the next step promises under 0.03 eV, or once they are under 0.35 eV/Å and two steps have gained under 0.03 eV.", "check_against_measurements": {"summary": "This method failed its comparison with measurements on such contacts. Against published electron barriers of 13 contacts on GaN and AlN, it was 1.16 eV off (root mean square), though studies of n-type and p-type layers differ by more than that among themselves. Within one study, the difference between two contacts was 1.00 eV off, which is worse than the 0.42 eV of predicting none. AlGaN₂, BN, most compounds and interface energies are unchecked. That comparison came before the search was made to favour stoichiometric faces, and a rerun of most of its cases was still worse than predicting none. The calculated gaps of GaN and AlN are 3.15 and 5.61 eV, against a measured 3.43 (Liu et al., MRS Proceedings) and 6.02 (Physical Review B 82, 075208, 2010). So these values are this method's, and aren't known to be a real contact's.", "properties": {}}, "notes": ["with one cell, the barrier is that of the arrangement found, and another search could give a different one", "every interface is clean and at 0 K; the search lets the outer 3 to 4 Å of each crystal mix, which for a reactive metal can take up most or all of the contact, as that may be only 11 Å thick", "the search is short and can miss the lowest arrangement, and the barriers have no image lowering or band bending", "the k-mesh is shifted to leave out the zone's centre, so states at a band's very edge aren't sampled; a negative barrier means that the Fermi level lies in the band, and its size is rough", "VASP supplied the band edges' small steps from the k-mesh to the true extrema, and the spin–orbit shift", "in choosing the cells, any more or less N than a stoichiometric face has was priced at whichever end of the semiconductor's range of chemical potentials favours it least"], "electron_barrier_eV": 2.38, "hole_barrier_eV": 3.4, "hse06_band_gap_eV": 5.78, "interface_energy_J_per_m2": 3.64, "interface_energy_with_no_reservoir_J_per_m2": 4.67, "values_are": "means over the cells", "cells_without_a_result": 0, "barrier_standard_error_eV": 0.27, "barrier_standard_error_is": "from the 0.27 eV by which such a contact's cells usually scatter", "chemical_potentials_against_the_elements_eV": {"B": -1.32, "N": -1.32, "Ta": -0.74, "C": -0.74}, "cells": [{"contact_face": "(111)", "contact_strains_percent": [-2.8, -6.5], "area_angstrom2": 39.2, "formula": "C25B54N55Ta30", "electron_barrier_eV": 2.38, "hole_barrier_eV": 3.4, "interface_energy_J_per_m2": 3.64, "rough_electron_barriers_at_the_semiconductors_upper_and_lower_faces_from_the_field_in_its_middle_eV": [2.12, 2.64], "k_mesh": [6, 4, 1], "largest_force_eV_per_angstrom": 0.293, "relaxation_settled": true, "thickest_mixed_layer_angstrom": 0.0, "contact_atoms": 55, "contact_atoms_over_3.6_angstrom_from_the_semiconductors": 37, "structure_from_the_learned_potential": {"lattice_angstrom": [[-5.11, 0.0, 0.0], [-2.555, -7.665, 0.0], [-0.367, 1.735, 32.527]], "species": ["Ta", "Ta", "Ta", "Ta", "Ta", "C", "C", "C", "C", "C", "Ta", "Ta", "Ta", "Ta", "Ta", "N", "N", "N", "B", "B", "B", "B", "B", "B", "N", "N", "N", "N", "N", "N", "B", "B", "B", "B", "B", "B", "N", "N", "N", "N", "N", "N", "B", "B", "B", "B", "B", "B", "N", "N", "N", "N", "N", "N", "B", "B", "B", "B", "B", "B", "N", "N", "N", "N", "N", "N", "B", "B", "B", "B", "B", "B", "N", "N", "N", "N", "N", "N", "B", "B", "B", "B", "B", "B", "N", "N", "N", "N", "N", "N", "B", "B", "B", "B", "B", "B", "N", "N", "N", "N", "N", "N", "B", "B", "B", "B", "B", "B", "N", "N", "N", "N", "N", "N", "B", "B", "B", "B", "B", "B", "N", "N", "N", "N", "Ta", "Ta", "Ta", "Ta", "Ta", "C", "C", "C", "C", "C", "Ta", "Ta", "Ta", "Ta", "Ta", "C", "C", "C", "C", "C", "Ta", "Ta", "Ta", "Ta", "Ta", "C", "C", "C", "C", "C", "Ta", "Ta", "Ta", "Ta", "Ta", "C", "C", "C", "C", "C"], "cartesian_positions_angstrom": [[-5.453, -5.112, -12.196], [-2.859, -6.646, -12.159], [-2.859, -3.574, -12.158], [-5.432, -2.051, -12.15], [-2.877, -0.505, -12.15], [-3.697, -5.11, -10.896], [-1.121, -0.52, -10.822], [-3.675, -2.035, -10.82], [-6.273, -3.562, -10.795], [-6.273, -6.657, -10.794], [-4.514, -3.602, -9.601], [-4.513, -6.62, -9.601], [-1.981, -5.108, -9.547], [-1.959, -2.018, -9.434], [-4.514, -0.539, -9.435], [-3.816, -5.11, -8.171], [-3.81, -2.333, -8.096], [-1.254, -0.222, -8.094], [-5.022, -5.107, -7.247], [-2.616, -5.111, -7.222], [-5.02, -2.51, -7.196], [-2.465, -0.039, -7.195], [-2.642, -2.512, -7.151], [-0.089, -0.04, -7.152], [-5.11, -3.823, -6.363], [-5.122, -6.392, -6.365], [-2.556, -6.393, -6.334], [-2.546, -3.828, -6.337], [-5.123, -1.286, -6.266], [-2.569, -1.262, -6.266], [-6.39, -6.386, -5.423], [-1.272, -3.827, -5.423], [-3.837, -6.381, -5.4], [-3.823, -3.831, -5.4], [-3.84, -1.269, -5.361], [-1.286, -1.276, -5.362], [-6.385, -5.107, -4.538], [-3.832, -5.107, -4.53], [-6.391, -7.65, -4.509], [-3.844, -7.65, -4.508], [-3.834, -2.562, -4.507], [-1.277, -2.561, -4.508], [-5.113, -5.109, -3.613], [-5.11, -2.56, -3.594], [-2.55, -5.109, -3.611], [-2.554, -2.561, -3.595], [-2.563, 0.005, -3.594], [-0.005, 0.007, -3.601], [-5.11, -3.832, -2.71], [-5.11, -1.278, -2.71], [-2.555, -3.832, -2.71], [-2.555, -1.278, -2.71], [-5.11, -6.387, -2.71], [-2.555, -6.387, -2.71], [-3.832, -6.387, -1.807], [-3.832, -3.832, -1.807], [-6.387, -6.387, -1.807], [-1.278, -3.832, -1.807], [-1.278, -1.278, -1.807], [-3.832, -1.278, -1.807], [-3.832, -5.11, -0.903], [-3.832, -2.555, -0.903], [-6.387, -5.11, -0.903], [-1.278, -2.555, -0.903], [-1.278, 0.0, -0.903], [-3.832, 0.0, -0.903], [0.0, 0.0, 0.0], [-2.555, -5.11, 0.0], [-2.555, 0.0, 0.0], [-5.11, -5.11, 0.0], [-5.11, -2.555, 0.0], [-2.555, -2.555, 0.0], [-2.555, -6.387, 0.903], [-2.555, -3.832, 0.903], [-5.11, -6.387, 0.903], [-5.11, -3.832, 0.903], [-5.11, -1.278, 0.903], [-2.555, -1.278, 0.903], [-3.832, -1.278, 1.807], [-6.387, -6.387, 1.807], [-1.278, -1.278, 1.807], [-3.832, -6.387, 1.807], [-3.832, -3.832, 1.807], [-1.278, -3.832, 1.807], [-3.832, 0.0, 2.71], [-6.387, -5.11, 2.71], [-1.278, 0.0, 2.71], [-3.832, -5.11, 2.71], [-3.832, -2.555, 2.71], [-1.278, -2.555, 2.71], [-2.554, -2.567, 3.591], [-2.552, 0.002, 3.598], [-5.109, -2.56, 3.594], [-0.002, 0.004, 3.606], [-2.557, -5.12, 3.592], [-5.107, -5.114, 3.596], [-2.553, -3.858, 4.495], [-2.553, -1.282, 4.498], [-5.108, -1.281, 4.505], [-5.106, -3.842, 4.509], [-5.113, -6.382, 4.527], [-2.554, -6.372, 4.535], [-3.832, -1.286, 5.371], [-1.273, -1.289, 5.371], [-3.824, -3.849, 5.373], [-6.387, -3.856, 5.369], [-6.381, -6.366, 5.422], [-3.843, -6.372, 5.417], [-3.799, -2.548, 6.274], [-1.272, -2.57, 6.27], [-3.845, -0.007, 6.315], [-1.286, -0.018, 6.32], [-3.845, -5.078, 6.364], [-6.383, -5.072, 6.374], [-2.535, -2.807, 7.021], [-2.57, -0.061, 7.088], [-5.085, -2.678, 7.179], [-2.565, -5.17, 7.229], [-5.125, -0.064, 7.266], [-5.1, -4.691, 7.3], [-5.17, -1.489, 8.143], [-2.594, -3.671, 8.15], [-2.614, -6.421, 8.167], [-2.589, -0.287, 8.446], [-4.326, -3.385, 9.505], [-1.712, -1.828, 9.636], [-1.73, -4.918, 9.665], [-4.278, -6.436, 9.67], [-4.266, -0.292, 9.714], [-5.112, -4.885, 10.911], [-2.573, -3.379, 10.922], [-5.116, -1.863, 10.94], [-2.55, -6.429, 10.988], [-2.542, -0.313, 11.006], [-3.398, -4.895, 12.269], [-5.943, -3.382, 12.282], [-3.397, -1.867, 12.294], [-0.817, -0.308, 12.316], [-5.929, -6.415, 12.335], [-4.224, -3.377, 13.636], [-1.66, -1.843, 13.632], [-4.2, -0.308, 13.642], [-4.204, -6.437, 13.645], [-1.668, -4.902, 13.637], [-2.481, -6.441, 14.992], [-5.042, -4.906, 14.988], [-2.487, -3.374, 14.982], [-5.042, -1.842, 14.989], [-2.483, -0.311, 14.996], [-3.313, -4.907, 16.327], [-5.873, -3.373, 16.326], [-3.313, -1.841, 16.328], [-0.752, -0.307, 16.333], [-5.862, -6.441, 16.333], [-4.134, -0.309, 17.673], [-4.134, -6.442, 17.672], [-1.582, -4.911, 17.666], [-4.143, -3.374, 17.661], [-1.582, -1.839, 17.667], [-2.407, -6.446, 19.024], [-4.967, -4.906, 19.019], [-2.42, -3.374, 19.004], [-4.967, -1.843, 19.02], [-2.406, -0.302, 19.024]]}, "structure_relaxed_in_r2scan": {"lattice_angstrom": [[-5.11, 0.0, 0.0], [-2.555, -7.665, 0.0], [-0.386, 1.697, 32.449]], "species": ["Ta", "Ta", "Ta", "Ta", "Ta", "C", "C", "C", "C", "C", "Ta", "Ta", "Ta", "Ta", "Ta", "N", "N", "N", "B", "B", "B", "B", "B", "B", "N", "N", "N", "N", "N", "N", "B", "B", "B", "B", "B", "B", "N", "N", "N", "N", "N", "N", "B", "B", "B", "B", "B", "B", "N", "N", "N", "N", "N", "N", "B", "B", "B", "B", "B", "B", "N", "N", "N", "N", "N", "N", "B", "B", "B", "B", "B", "B", "N", "N", "N", "N", "N", "N", "B", "B", "B", "B", "B", "B", "N", "N", "N", "N", "N", "N", "B", "B", "B", "B", "B", "B", "N", "N", "N", "N", "N", "N", "B", "B", "B", "B", "B", "B", "N", "N", "N", "N", "N", "N", "B", "B", "B", "B", "B", "B", "N", "N", "N", "N", "Ta", "Ta", "Ta", "Ta", "Ta", "C", "C", "C", "C", "C", "Ta", "Ta", "Ta", "Ta", "Ta", "C", "C", "C", "C", "C", "Ta", "Ta", "Ta", "Ta", "Ta", "C", "C", "C", "C", "C", "Ta", "Ta", "Ta", "Ta", "Ta", "C", "C", "C", "C", "C"], "cartesian_positions_angstrom": [[-5.469, -5.112, -12.191], [-2.891, -6.639, -12.147], [-2.895, -3.578, -12.141], [-5.479, -2.05, -12.13], [-2.925, -0.507, -12.134], [-3.718, -5.109, -10.881], [-1.149, -0.507, -10.809], [-3.705, -2.045, -10.806], [-6.289, -3.561, -10.765], [-6.288, -6.656, -10.769], [-4.514, -3.6, -9.58], [-4.513, -6.622, -9.581], [-1.98, -5.112, -9.566], [-1.956, -2.006, -9.428], [-4.511, -0.551, -9.426], [-3.791, -5.11, -8.141], [-3.785, -2.343, -8.081], [-1.229, -0.214, -8.082], [-5.075, -5.11, -7.277], [-2.579, -5.109, -7.215], [-5.044, -2.521, -7.212], [-2.49, -0.037, -7.214], [-2.602, -2.519, -7.153], [-0.046, -0.038, -7.153], [-5.111, -3.829, -6.361], [-5.109, -6.392, -6.364], [-2.548, -6.396, -6.336], [-2.548, -3.824, -6.333], [-5.12, -1.292, -6.275], [-2.564, -1.266, -6.276], [-6.382, -6.393, -5.44], [-1.273, -3.83, -5.437], [-3.832, -6.388, -5.425], [-3.833, -3.832, -5.424], [-3.838, -1.276, -5.387], [-1.284, -1.278, -5.386], [-6.381, -5.112, -4.525], [-3.835, -5.111, -4.527], [-6.387, -7.659, -4.504], [-3.835, -7.658, -4.505], [-3.835, -2.561, -4.506], [-1.279, -2.561, -4.505], [-5.108, -5.11, -3.617], [-5.111, -2.56, -3.607], [-2.556, -5.11, -3.62], [-2.557, -2.561, -3.608], [-2.555, 0.005, -3.606], [-0.001, 0.006, -3.608], [-5.11, -3.832, -2.71], [-5.11, -1.278, -2.71], [-2.555, -3.832, -2.71], [-2.555, -1.278, -2.71], [-5.11, -6.387, -2.71], [-2.555, -6.387, -2.71], [-3.832, -6.387, -1.807], [-3.832, -3.832, -1.807], [-6.387, -6.387, -1.807], [-1.278, -3.832, -1.807], [-1.278, -1.278, -1.807], [-3.832, -1.278, -1.807], [-3.832, -5.11, -0.903], [-3.832, -2.555, -0.903], [-6.387, -5.11, -0.903], [-1.278, -2.555, -0.903], [-1.278, 0.0, -0.903], [-3.832, 0.0, -0.903], [0.0, 0.0, 0.0], [-2.555, -5.11, 0.0], [-2.555, 0.0, 0.0], [-5.11, -5.11, 0.0], [-5.11, -2.555, 0.0], [-2.555, -2.555, 0.0], [-2.555, -6.387, 0.903], [-2.555, -3.832, 0.903], [-5.11, -6.387, 0.903], [-5.11, -3.832, 0.903], [-5.11, -1.278, 0.903], [-2.555, -1.278, 0.903], [-3.832, -1.278, 1.807], [-6.387, -6.387, 1.807], [-1.278, -1.278, 1.807], [-3.832, -6.387, 1.807], [-3.832, -3.832, 1.807], [-1.278, -3.832, 1.807], [-3.832, 0.0, 2.71], [-6.387, -5.11, 2.71], [-1.278, 0.0, 2.71], [-3.832, -5.11, 2.71], [-3.832, -2.555, 2.71], [-1.278, -2.555, 2.71], [-2.555, -2.558, 3.598], [-2.555, -0.001, 3.614], [-5.11, -2.566, 3.609], [-0.001, 0.003, 3.622], [-2.556, -5.11, 3.606], [-5.11, -5.119, 3.612], [-2.553, -3.842, 4.494], [-2.553, -1.282, 4.502], [-5.107, -1.286, 4.513], [-5.107, -3.849, 4.515], [-5.111, -6.385, 4.534], [-2.553, -6.368, 4.537], [-3.826, -1.283, 5.4], [-1.279, -1.291, 5.399], [-3.82, -3.862, 5.398], [-6.392, -3.86, 5.396], [-6.381, -6.368, 5.457], [-3.842, -6.376, 5.45], [-3.812, -2.557, 6.282], [-1.282, -2.578, 6.282], [-3.837, -0.008, 6.326], [-1.279, -0.02, 6.324], [-3.845, -5.086, 6.376], [-6.38, -5.075, 6.383], [-2.545, -2.792, 7.053], [-2.56, -0.058, 7.106], [-5.094, -2.689, 7.193], [-2.566, -5.162, 7.251], [-5.128, -0.069, 7.285], [-5.095, -4.746, 7.347], [-5.171, -1.483, 8.138], [-2.592, -3.678, 8.165], [-2.614, -6.43, 8.17], [-2.589, -0.38, 8.442], [-4.286, -3.436, 9.583], [-1.677, -1.862, 9.648], [-1.684, -4.975, 9.676], [-4.272, -6.474, 9.648], [-4.242, -0.324, 9.716], [-5.085, -4.934, 10.928], [-2.542, -3.423, 10.926], [-5.075, -1.894, 10.941], [-2.532, -6.46, 10.976], [-2.516, -0.354, 10.998], [-3.363, -4.939, 12.273], [-5.911, -3.409, 12.28], [-3.356, -1.894, 12.305], [-0.787, -0.338, 12.317], [-5.892, -6.466, 12.323], [-4.208, -3.413, 13.608], [-1.644, -1.886, 13.608], [-4.196, -0.344, 13.621], [-4.198, -6.474, 13.621], [-1.65, -4.94, 13.615], [-2.508, -6.48, 14.976], [-5.04, -4.943, 14.976], [-2.511, -3.406, 14.98], [-5.054, -1.876, 14.977], [-2.497, -0.346, 14.972], [-3.316, -4.944, 16.298], [-5.873, -3.411, 16.294], [-3.313, -1.877, 16.297], [-0.759, -0.346, 16.307], [-5.869, -6.478, 16.303], [-4.124, -0.357, 17.619], [-4.117, -6.468, 17.622], [-1.586, -4.942, 17.612], [-4.122, -3.411, 17.622], [-1.581, -1.881, 17.619], [-2.429, -6.493, 18.971], [-4.991, -4.949, 18.973], [-2.438, -3.41, 18.964], [-4.988, -1.873, 18.978], [-2.43, -0.332, 18.97]]}}], "notes_on_the_results": {"notes": ["the search could add or remove atoms at the chemical potentials given, as if from a reservoir, and the interface energy includes what that gained; had the two crystals been their only source, with pure elements left over, the same cells would give 4.67 J/m², or less if those elements reacted in turn"]}, "run_times": ["structure search with the learned potential PET-MAD, 3 runs (162 to 204 atoms): 1,052 to 1,509 s each on 16 vCPUs (AMD EPYC).", "r²SCAN relaxation in our DFT code (164 atoms): 411 s on 16 vCPUs (AMD EPYC).", "r²SCAN single point in our DFT code (164 atoms): 702 s on 16 vCPUs (Intel Xeon)."]}